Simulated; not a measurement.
{"formula": "CsAuBr3", "space_group": "I4/mmm", "property": "relaxed structure and ground state", "method": {"name": "LDA", "program": "dft", "in_general": "The crystal is relaxed with density functional theory in a plane-wave PAW code, using LDA, the local density approximation, with spin. DFT starts from a learned potential's guess (PET-MAD or PET-OMat) where that lies near the starting structure, and from the starting structure too where the guess goes far. A few collinear magnetic orders are tried wherever a moment survives, and the relaxation keeps the starting symmetry unless such an order lowers it. All this is at 0 K, for perfectly ordered crystals, without zero-point energy, spin–orbit coupling, a Hubbard U or long-range dispersion forces.", "caveats": ["Its PAW files were made for PBE, and in tests two programs' LDA formation energies typically differed by 0.01 eV per atom, and by 0.02 in oxides."]}, "structure": {"cell": {"a": 7.486, "c": 10.931}, "sites": [["Cs", "4d", 0, 0.5, 0.25], ["Au", "2a", 0, 0, 0], ["Au", "2b", 0, 0, 0.5], ["Br", "4e", 0, 0, 0.2226], ["Br", "8h", 0.2658, 0.2658, 0]], "relaxed_in": "LDA", "starting_structure": "a calculated one from the Materials Project", "before_relaxation": {"space_group": "I4/mmm", "cell": {"a": 7.81, "c": 11.461}, "sites": [["Cs", "4d", 0, 0.5, 0.25], ["Au", "2a", 0, 0, 0], ["Au", "2b", 0, 0, 0.5], ["Br", "4e", 0, 0, 0.2131], ["Br", "8h", 0.2746, 0.2746, 0]]}}, "values": {"volume_Å3_per_atom": 30.63, "density_g_per_cm3": 6.18, "formation_energy_eV_per_atom": -0.901, "band_gap_eV": 0.06, "least_direct_gap_eV": 0.13, "magnetic_order": "none"}, "notes_on_the_results": {"notes": ["Relaxed CsAuBr₃: space group I4/mmm, 10 atoms in the primitive cell, 30.63 Å³ per atom, 6.18 g/cm³", "Neighbours: Cs has 12 Br (4 at 3.75 and 8 at 3.81 Å) [CsBr₁₂ cuboctahedron]. Au1 has 6 Br (2 at 2.43 and 4 at 2.81 Å, the nearest two 180° apart). Au2 has 6 Br (4 at 2.48 and 2 at 3.03 Å) [AuBr₄ square]. Br1 has 2 Au at 2.43 and 3.03 Å (180° apart) and 4 Cs at 3.75 Å. Br2 has 2 Au at 2.48 and 2.81 Å (180° apart) and 4 Cs at 3.81 Å.", "Formation energy: −0.901 eV per atom, from bcc Cs (space group Im-3m), fcc Au (space group Fm-3m) and solid Br₂ (space group Cmce).", "Magnetism: no moments survive from a start with parallel spins.", "Band gap (LDA): 0.06 eV, indirect, from a point near k = (0.4, 0, 0) to a point near k = (0.49, 0, 0.03). At their nearest, the two edges' k-points lie 0.08 Å⁻¹ apart. The least direct gap is 0.13 eV, at a point near k = (0.46, 0, 0.01). Here k is in the reciprocal axes of the conventional cell."]}, "run_times": {"this_calculation": ["LDA single point, 5 runs (10 atoms): from 6 s (3×3×3 k-mesh, spin-polarised) to 9 s (75 k-points, spin-polarised, light settings) on 4 vCPUs (AMD EPYC), summing to 35 s.", "LDA relaxation, 2 runs (10 atoms): 8 s (3×3×3 k-mesh, 6 steps) and 9 s (75 k-points, 5 steps) on 4 vCPUs (AMD EPYC).", "LDA single point with band energies, 4 runs (10 atoms, 75 k-points): from 7 s (bands at 22 k-points) to 11 s (bands at 54 k-points) on 4 vCPUs (AMD EPYC), summing to 37 s.", "Together these used 5.9 vCPU-minutes."]}}